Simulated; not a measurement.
{"property": "adsorption energy", "adsorbate": "O", "adsorbate_name": "oxygen atom", "adsorbate_formula": "O", "surface": "bare Pt(111)", "series": ["Adsorption of single atoms on bare Pt(111), changing the element", "Adsorption of OHx on bare Pt(111), changing the number of H", "Adsorption of O on the close-packed faces of bare metals, changing the metal"], "definition": "The energy of the slab with one adsorbate, less those of the relaxed clean slab and the free adsorbate, so that a negative one means binding. It has no zero-point, thermal or spin–orbit term.", "method": "Plane-wave PAW DFT, with a dipole correction and Gaussian smearing of 0.2 eV, extrapolated to none. r²SCAN+rVV10 relaxed the slabs at a cutoff of 570 eV with a Γ-centred 3×3 mesh. rev-vdW-DF2, vdW-DF2 and RPBE each relaxed the lowest structure and its references again, with no search of its own (so a looser form may be lower in it) and with the slab scaled to its own lattice, at 510 eV (570 for vdW-DF2). The free adsorbate is in a box, at Γ with 0.01 eV of smearing. The DFT code's cutoffs are the middle of a smooth edge, and its single points have its search for lower electronic states. The slab's runs have no spin, and that with the adsorbate was tested for a magnetic state.", "slab": "The slab was cut from the bulk crystal, with 4 atomic layers. The lowest 2 are held at the bulk's places. Its cell has 64 Pt, and one adsorbate on one side, which is 0.94 per nm².", "search": "The learned potential PET-MAD with D3 and another learned potential proposed poses from 128 starts and 8 further moves. DFT took a few steps in 3 trials, and went on to relax 2. The search didn't look for reactions with the surface or for sites beneath it, which may lie lower. Starts were put in contact, so a barrier may lie between the gas and a structure here.", "known_errors": "Against 21 measured energies of atoms, CH₃, CO and NO on late transition metals, most at a higher coverage than ours, r²SCAN+rVV10 failed our check. It missed them by 0.55 eV on average (23% of their mean), always binding too strongly, and changes between like cases by 0.14 eV (38%). The other methods' errors in the energies were 20% in rev-vdW-DF2, 8% in vdW-DF2 and 8% in RPBE. For CO and NO alone r²SCAN+rVV10's error was 51%, and it put CO on another site on 4 of 5 metals where it is measured on top. Against the RPA on its own structures, on Cu, Ru, Mo and TiN, r²SCAN+rVV10 bound molecules more strongly by 0.42 eV on average (44%, in 38 cases), and atoms and radicals by 0.45 eV (12%, in 17). rev-vdW-DF2 did so by 21% and 13%. In 70 random cases, two searches that were at least as thorough as this one differed by over 0.05 eV in five (by up to 1.2 eV, or about 50%), and in a sixth only one of them found a minimum with the molecule whole. So a lower structure is missed in a few per cent or more. In 25 cases, 1.3 to 2 times the area moved the energy by 0.02 eV on average (1%), and 0.19 at most. On ten metallic faces two more held layers moved CO's and O's energies by 0.06 eV on average (2%), and by 0.13 at most.", "notes": ["The energies here count from the unsheared slab, with the crystal's own stacking."], "doubts": ["Some of these results are doubtful; see the notes after them."], "adsorption_energy_eV": {"r²SCAN+rVV10": -4.21, "rev-vdW-DF2": -4.39, "vdW-DF2": -4.0, "RPBE": -3.79}, "agreement": "The 4 functionals agree on the sign. They span 0.60 eV, or 14% of r²SCAN+rVV10's value.", "the_same_from_half_of_O2_eV": {"r²SCAN+rVV10": -1.38, "rev-vdW-DF2": -1.31, "vdW-DF2": -1.3, "RPBE": -0.89}, "in_r²SCAN+rVV10": {"geometry": {"about": "A bond here is a distance within 0.4 Å of the sum of two covalent radii, or 0.3 Å with H.", "binding": "It is bonded to 3 Pt of the surface, in a hollow with no atom of the next layer beneath it.", "bonds_to_the_surface": {"adsorbate O to surface Pt": {"ang": [2.02, 2.03, 2.03], "bond_index_ICOBI": [0.42, 0.42, 0.42]}}, "height_of_its_lowest_O_over_the_outermost_Pt_ang": 1.12, "largest_move_in_the_slab_but_for_H_ang": {"Pt": 0.13}, "shortest_distance_to_its_periodic_images_ang": 11.1}, "parts_of_the_energy_eV": {"straining_the_slab": 0.26, "joining_the_two_in_those_shapes": -4.47}, "rVV10's_term_within_the_whole_eV": -0.12, "bader_charges_e": {"net_on_the_adsorbate's_atoms": -0.75, "at_its_closest_bonds_before_and_after": {"surface Pt": [-0.05, 0.21]}}, "work_function_clean_and_covered_eV": [5.82, 5.86], "d_band_centre_of_the_clean_site_from_the_fermi_level_eV": {"Pt": -2.36}, "moments_muB": {"free_adsorbate": 2.0, "clean_slab": 0.0, "slab_with_the_adsorbate": 0.0, "of_which_on_the_adsorbate_by_hirshfeld": 0.0}, "vibrations": {"about": "Harmonic and unscaled. The slab is fixed. Modes against the surface are rough, and those under 100 cm⁻¹ aren't listed.", "adsorbed_per_cm": [439, 392, 391], "change_of_zero_point_energy_on_adsorption_eV": 0.08}, "other_relaxed_structures": [{"binding": "It is bonded to 3 Pt of the surface, in a hollow with an atom of the next layer beneath it.", "closest_bonds": ["adsorbate O to surface Pt, 2.02 Å", "adsorbate O to surface Pt, 2.02 Å"], "energy_from_the_same_zero_eV": -3.68}], "structure": {"about": "In Å, from the slab's nearest atom, with z along the outward normal.", "cell_ang": [[11.102, 0.0, 0.0], [-5.551, 9.615, 0.0], [0.0, 0.0, 24.0]], "adsorbate": ["O 0.00 1.71 1.08"], "nearest_atoms_of_the_slab": ["Pt 0.00 0.00 0.00", "Pt -1.49 2.57 0.00", "Pt 1.49 2.57 0.00", "Pt -2.81 0.09 -0.07", "Pt 2.81 0.09 -0.07", "Pt 0.00 4.96 -0.07", "Pt 0.00 3.31 -2.32", "Pt -1.38 0.92 -2.32", "Pt 1.39 0.92 -2.32", "Pt 1.40 -2.32 -0.05"]}}, "as_the_other_functionals_relaxed_it": {"rev-vdW-DF2": {"lattice_longer_by_percent": 0.7, "bond_from_its_O_to_Pt_ang": 2.04}, "vdW-DF2": {"lattice_longer_by_percent": 4.9, "bond_from_its_O_to_Pt_ang": 2.08}, "RPBE": {"lattice_longer_by_percent": 1.7, "bond_from_its_O_to_Pt_ang": 2.06}}, "orbital_levels_from_the_vacuum_eV": {"about": "An empty level within 1.2 eV of the vacuum is left out.", "r²SCAN+rVV10": {"free_adsorbate": {"highest_filled": -7.89, "lowest_empty": -5.43}}}, "notes_on_the_results": {"doubts": ["In r²SCAN+rVV10, the DFT code gave the warning unconfirmed_nonmagnetic_state for the slab with the adsorbate."]}, "runs_below": "They are those on the slab with its adsorbate, and any that ran out of memory. The references' had like inputs, and are left out with their warnings. The first steps were stopped after six on purpose, which the DFT code can call a failure.", "run_times": ["relaxations with a learned potential, and not DFT (65 atoms): 4 s on one shared H100.", "search for poses with the learned potential PET-MAD-S 1.6.0 and D3 (65 atoms): 261 s on 16 vCPUs (AMD EPYC).", "r²SCAN+rVV10 first steps from several poses in the DFT code (65 atoms): 1,403 s on 8 vCPUs (AMD EPYC).", "r²SCAN+rVV10 forces at displaced structures, for vibrations, in the DFT code (65 atoms): 1,102 s on 8 vCPUs (AMD EPYC).", "r²SCAN+rVV10 single point (65 atoms): 2,099 s on 16 vCPUs (AMD EPYC).", "r²SCAN+rVV10 single point (65 atoms): 510 s on 8 vCPUs (AMD EPYC).", "rev-vdW-DF2 relaxation (65 atoms): 334 s on 8 vCPUs (AMD EPYC).", "rev-vdW-DF2 single point (65 atoms): 146 s on 8 vCPUs (Intel Xeon).", "vdW-DF2 relaxation (65 atoms): 335 s on 8 vCPUs (AMD EPYC).", "vdW-DF2 single point (65 atoms): 134 s on 8 vCPUs (AMD EPYC).", "RPBE relaxation (65 atoms): 280 s on 8 vCPUs (AMD EPYC).", "RPBE single point (65 atoms): 237 s on 8 vCPUs (Intel Xeon)."]}